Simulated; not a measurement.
{"formula": "BaEr2ZnO5", "space_group": "Pnma", "property": "relaxed structure and ground state", "method": {"name": "r²SCAN", "program": "our DFT code", "in_general": "The crystal is relaxed with density functional theory in our DFT code, a plane-wave PAW code, using r²SCAN, a meta-GGA functional, with spin. DFT starts from a learned potential's guess (PET-MAD or PET-OMat) where that lies near the starting structure, and from the starting structure too where the guess goes far. A few collinear magnetic orders are tried wherever a moment survives, and the relaxation keeps the starting symmetry unless such an order lowers it. All this is at 0 K, for perfectly ordered crystals, without zero-point energy, spin–orbit coupling, a Hubbard U or long-range dispersion forces.", "caveats": ["Holding 4f in the core leaves false steps in formation energy. Beyond La's own error against measurement, our sesquioxides in plain r²SCAN are bound too weakly by 0.4 eV for each Pr, 0.25 for Nd and 0.1 for Sm, and too strongly by up to 0.1 for Tb to Er and 0.2 for Tm.", "The steps are smaller in alloys. The energy above competing phases mostly cancels these steps. A frozen 4f shell overstates the lanthanides' contraction. In our r²SCAN tests against measured cells, insulators' volumes were typically 2% too large with Pr or Nd and 1 to 2% too small with Dy to Tm, against 0.5% too large with Y, La or Lu.", "Our PAW files hold the 4f electrons of Er in the core, as those of a trivalent ion, so its 4f moments and levels are left out unless a method treats that shell by name."]}, "notes": ["Er is calculated as trivalent, with its 4f electrons held in the core, so their moment and levels are left out. Its PAW file is pslibrary's, regenerated by Quantum ESPRESSO 7.5's atomic code with an added f projector that was set by agreement with VASP.", "Holding 4f in the core leaves false steps in formation energy. Beyond La's own error against measurement, our sesquioxides in plain r²SCAN are bound too weakly by 0.4 eV for each Pr, 0.25 for Nd and 0.1 for Sm, and too strongly by up to 0.1 for Tb to Er and 0.2 for Tm. Gd's and Lu's, with 4f in the valence, are 0.15 and 0.2 too weak on that scale. The steps are smaller in alloys. The energy above competing phases mostly cancels these steps. A frozen 4f shell overstates the lanthanides' contraction. In our r²SCAN tests against measured cells, insulators' volumes were typically 2% too large with Pr or Nd and 1 to 2% too small with Dy to Tm, against 0.5% too large with Y, La or Lu."], "structure": {"cell": {"a": 12.22, "b": 5.662, "c": 7}, "sites": [["Ba", "4c", 0.1007, 0.25, 0.0776], ["Er", "4c", 0.2079, 0.25, 0.6207], ["Er", "4c", 0.4255, 0.25, 0.9008], ["Zn", "4c", 0.3492, 0.25, 0.309], ["O", "4c", 0.3984, 0.25, 0.5771], ["O", "8d", 0.0658, 0.5014, 0.6645], ["O", "8d", 0.2247, 0.0002, 0.3605]], "relaxed_in": "r²SCAN", "starting_structure": "a measured one from the Crystallography Open Database", "before_relaxation": {"space_group": "Pnma", "cell": {"a": 12.298, "b": 5.694, "c": 7.045}, "sites": [["Ba", "4c", 0.1011, 0.25, 0.0761], ["Er", "4c", 0.2076, 0.25, 0.6205], ["Er", "4c", 0.4256, 0.25, 0.9001], ["Zn", "4c", 0.3507, 0.25, 0.3073], ["O", "4c", 0.4003, 0.25, 0.5776], ["O", "8d", 0.0688, 0.505, 0.6744], ["O", "8d", 0.225, 0.003, 0.3607]]}}, "values": {"volume_Å3_per_atom": 13.45, "density_g_per_cm3": 8.46, "band_gap_eV": 3.66, "least_direct_gap_eV": 3.66, "magnetic_order_without_4f_moments": "none"}, "measured": ["Measured at an unlisted temperature: a = 12.298 Å, b = 5.694 Å and c = 7.045 Å (Kaduk et al., Journal of Research of the National Institute of Standards and Technology, 1999; COD 1521352). The relaxed volume is 1.8% smaller. In the measured cell, the relaxed fractional coordinates put every atom within 0.09 Å of its measured place."], "notes_on_the_results": {"notes": ["Relaxed BaEr₂ZnO₅: space group Pnma, 36 atoms in the primitive cell, 13.45 Å³ per atom, 8.46 g/cm³", "Neighbours: Ba has 11 O at 2.70 to 3.25 Å and 1 Zn at 3.17 Å. Er1 and Er2 have 7 O at 2.27 to 2.35 Å and 1 Zn at 2.78 to 3.01 Å. Zn has 5 O (1 at 1.97, 2 at 2.02 and 2 at 2.11 Å) and 2 Er at 2.78 and 3.01 Å [ZnO₅ square pyramid]. O1 has 1 Zn at 1.97 Å, 2 Er at 2.29 and 2.35 Å and 3 Ba (1 at 2.70 and 2 at 2.83 Å). O2 and O3 have 1 Zn at 2.02 to 2.11 Å, 3 Er at 2.27 to 2.35 Å and 2 Ba at 2.87 to 3.25 Å. The shortest Er–Er distance is 3.30 Å, Ba–Er 3.46 Å and Ba–Ba 3.91 Å.", "Formation energy: −3.221 eV per atom, from bcc Ba (space group Im-3m), hcp Er (space group P6_3/mmc; taken without spin, though weak 5d moments would lower it by about 20 meV per atom), hcp Zn (space group P6_3/mmc) and O₂ molecules.", "Magnetism: no moments survive from a start with parallel spins. Er's 4f moment is left out, since its 4f electrons are held in the core.", "Band gap (r²SCAN): 3.66 eV, direct, at Γ."]}, "run_times": {"this_calculation": ["The learned potential PET-OMat, first guess at the structure, which DFT may not use (36 atoms): 7 s on 4 vCPUs (Intel Xeon).", "Our DFT code, r²SCAN single point, 2 runs (36 atoms): 14 s (80 k-points) and 20 s (24 k-points, spin-polarised) on 16 vCPUs (AMD EPYC).", "Our DFT code, r²SCAN relaxation (36 atoms, 24 k-points, 6 steps): 11 s on 16 vCPUs (AMD EPYC).", "Our DFT code, r²SCAN single point with band energies (36 atoms, 24 k-points, bands at 60 k-points): 48 s on 16 vCPUs (Intel Xeon).", "Our DFT code, r²SCAN single point with band energies (36 atoms, 24 k-points, bands at 4 k-points): 27 s on 4 vCPUs (Intel Xeon).", "Together these used 27 vCPU-minutes."]}}